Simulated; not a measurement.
{"formula": "Y2Rh5AgB2", "space_group": "P4/mbm", "property": "relaxed structure and formation energy", "method": {"name": "r²SCAN", "program": "dft", "known_error": "On alloys and other crystals with few anions or none in our tests, it missed measured formation enthalpies by 0.05 eV per atom and volumes by 1.5% on average. Its competing phases and elements may have used any of our builds. Put on one zero, their energies agreed within 0.13 meV per atom in nine of ten, but about one magnetic run in fifty ended in another state."}, "notes": ["A learned potential took the relaxation's first steps, and DFT finished it. No distortion of lower symmetry was looked for, except any that an order of spins or orbitals brings, so the crystal may be unstable against one.", "The hull is built from a list of measured and predicted phases of these elements, in the same method. Most of those were relaxed by a learned potential and then loosely by DFT, which in a few left the potential's cell as it was.", "In our tests the cohesive energies of 22 transition metals missed by 0.4 eV per atom on average, and a compound carries its elements' errors in proportion.", "The states at the Fermi level are averaged over about 0.1 eV.", "A label such as Rh1 counts that element's sites, in the structure's order.", "The formation energy is relative to hcp Y (ferromagnetic in r²SCAN, unlike the real metal; the moments lower that metal by about 40 meV per Y atom), fcc Rh, fcc Ag and α-rhombohedral B.", "Our list of phases has no other structure of this formula, so none was compared."], "structure": {"cell": {"a": 9.558, "c": 3.197}, "sites": [["Y", "4g", 0.1765, 0.6765, 0], ["Rh", "2c", 0, 0.5, 0.5], ["Rh", "8j", 0.0706, 0.2267, 0.5], ["Ag", "2a", 0, 0, 0], ["B", "4g", 0.3772, 0.8772, 0]], "relaxed_in": "r²SCAN", "before_relaxation": {"source": "a calculated one from the Alexandria database", "space_group": "P4/mbm", "cell": {"a": 9.628, "c": 3.228}, "sites": [["Y", "4g", 0.1763, 0.6763, 0], ["Rh", "2c", 0, 0.5, 0.5], ["Rh", "8j", 0.0707, 0.2267, 0.5], ["Ag", "2a", 0, 0, 0], ["B", "4g", 0.3768, 0.8768, 0]]}}, "values": {"formation_energy_eV_per_atom": -0.673, "energy_above_hull_meV_per_atom": 74, "cohesive_energy_eV_per_atom": 5.74, "band_gap_eV": 0.0, "states_at_fermi_level_per_eV_per_atom": 0.44, "unenhanced_sommerfeld_coefficient_mJ_per_K2_per_mol_of_atoms": 1.03, "density_g_per_cm3": 9.34, "volume_Å3_per_atom": 14.6, "magnetic_order": "none", "dimensions_of_bonding": 3, "is_polar": false, "nearest_neighbours_Å": {"Rh–B": 2.21, "Y–B": 2.71, "Rh–Ag": 2.78}, "neighbours": {"Y": "3 B (1 at 2.71 and 2 at 2.91 Å), 10 Rh (2 at 2.87, 4 at 2.94 and 4 at 3.00 Å) and 2 Y at 3.20 Å", "Rh1": "4 B at 2.30 Å, 4 Rh at 2.70 Å and 4 Y at 2.87 Å", "Rh2": "2 B at 2.21 Å (93° apart), 2 Rh at 2.70 and 2.74 Å, 2 Ag at 2.78 Å and 4 Y (2 at 2.94 and 2 at 3.00 Å)", "Ag": "8 Rh at 2.78 Å and 2 Ag at 3.20 Å", "B": "6 Rh (4 at 2.21 and 2 at 2.30 Å) and 3 Y (1 at 2.71 and 2 at 2.91 Å) [BRh₆Y₃ tricapped trigonal prism]"}, "shortest_distances_of_other_pairs_Å": {"Y–Ag": 3.52}, "lowest_mixture_of_other_formulas": [{"formula": "YRh3B", "space_group": "Pm-3m", "share_of_atoms": 0.726, "formation_energy_eV_per_atom": -0.828, "structure_is_from": "the Materials Project"}, {"formula": "Y2Rh5B4", "space_group": "Fmmm", "share_of_atoms": 0.137, "formation_energy_eV_per_atom": -0.789, "structure_is_by_analogy": true}, {"formula": "Y14Ag51", "space_group": "P-6", "share_of_atoms": 0.128, "formation_energy_eV_per_atom": -0.239, "structure_is_from": "the Materials Project"}, {"formula": "YRhB2", "space_group": "Pnma", "share_of_atoms": 0.011, "formation_energy_eV_per_atom": -0.776, "structure_is_from": "our own calculations"}], "energy_above_that_mixture_meV_per_atom": 74}, "notes_on_the_results": {"notes": ["No lower state came from starting with parallel spins."]}, "run_times": {"relaxation_and_ground_state": ["The learned potential PET-MAD, first guess at the structure, which DFT may not use (20 atoms): 8 s on 4 vCPUs (Intel Xeon).", "r²SCAN single point, 4 runs (20 atoms): from 15 s (108 k-points, light settings) to 39 s (108 k-points, spin-polarised, light settings) on 4 vCPUs (Intel Xeon), summing to 1.9 min.", "r²SCAN single point (20 atoms, 324 k-points): 16 s on 16 vCPUs (Intel Xeon).", "r²SCAN relaxation, 2 runs (20 atoms, 5 steps): 15 s (126 k-points) and 28 s (324 k-points) on 16 vCPUs (Intel Xeon).", "r²SCAN single point with band energies (20 atoms, 144 k-points, bands at 108 k-points): 20 s on 16 vCPUs (Intel Xeon).", "Together these used 29 vCPU-minutes."]}}